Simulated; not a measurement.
{"formula": "Sm2ErYP4", "space_group": "P2/m", "property": "band gap", "method": {"name": "HSE06, without phonons or spin–orbit coupling", "program": "our DFT code", "known_error": "In our tests HSE06 closed several narrow gaps, of up to 0.3 eV, and an optical one of 0.75 eV. A zero can also be false where the real crystal has a lower symmetry."}, "notes": ["The remaining notes are on the crystal's structure and ground state.", "Sm and Er are calculated as trivalent, with their 4f electrons held in the core, so those moments and levels are left out. Their PAW files are pslibrary's, regenerated with an added f projector that was set by agreement with VASP."], "structure": {"cell": {"a": 7.015, "b": 4.051, "c": 7.016, "beta": 109.48}, "sites": [["Sm", "1a", 0, 0, 0], ["Sm", "1f", 0, 0.5, 0.5], ["Er", "1e", 0.5, 0.5, 0], ["Y", "1g", 0.5, 0, 0.5], ["P", "2m", 0.2576, 0, 0.754], ["P", "2n", 0.2565, 0.5, 0.2507]], "relaxed_in": "r²SCAN", "starting_structure": "a calculated one from the Alexandria database"}, "values": {"band_gap_eV": 0.0}, "ground_state": {"method": "r²SCAN", "program": "our DFT code", "energy_above_hull_meV_per_atom": 5, "band_gap_eV": 0.0, "magnetic_order_without_4f_moments": "none"}, "notes_on_the_results": {"notes": ["The valence and conduction bands overlap, by at least 0.50 eV."]}, "run_times": {"this_property": ["Our DFT code, HSE06 single point with band energies (8 atoms, 80 k-points, bands at 7 k-points): 3.6 min on 16 vCPUs (Intel Xeon)."]}}